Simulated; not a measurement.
{"material": "F-43m BAs(111)B on Fdd2 PdF₄(110)", "family": "junctions of semiconductors and insulators", "design": {"substrate": "PdF4", "film": "BAs", "fit": 1}, "method": "One abrupt interface between two stoichiometric slabs in vacuum, at 0 K, with the film strained to the substrate. Indices are on the axes of each space group's standard setting. Each crystal was relaxed beforehand in r²SCAN+rVV10 in VASP. The learned potential PET-MAD ranked its faces and endings, and with D3 chose the arrangement, and but for magnetic metals and some other magnets set the film's thinning and inner displacements and each slab's far face, which DFT holds as they are. r²SCAN+rVV10 in our DFT code (PAW, 480 eV, dipole correction) relaxed up to 6 Å on each side of the interface, and the same atoms of each slab alone, for up to three pairs of endings. The values are those of the pair with the highest work of separation less the cost of its two cuts, which is the potential's less what the bare slabs gain in DFT. Band edges are those of the unstrained bulk crystals in HSE06, plus any spin–orbit shift from r²SCAN in VASP, lined up by the atoms' potentials in each slab's middle, and followed to the interface along any field there.", "check_against_measurements": {"summary": "The valence offsets were compared with published measurements on 103 pairs, whatever face was measured, and the conduction offsets on 40, many of them derived from measured gaps. They were 0.91 and 0.93 eV off (root mean square). Half of the valence offsets were within 0.38 eV, but 19 missed by over 1 eV, and the worst by 3.9 eV. Sorted afterwards, those with a face that is said to be made neutral by a partly filled plane, or with a warning of a field, did no better than predicting no change, and those with a gap of over 6 eV were about 1.2 eV off. The work and the dipole are unchecked. About a fifth of the library was added after this comparison: most of its magnets, ordered alloys and semimetals, every crystal of over 24 atoms, and those with Pr, Nd or a noble gas.", "properties": {"valence offset": {"bar": "missed, with a mean error in a change of 0.92 eV, against a bar of 0.35 and 1.76 for predicting no change", "least_change_taken_as_resolved": "0.95 eV"}, "conduction offset": {"bar": "missed, with a mean error in a change of 0.70 eV, against a bar of 0.35 and 1.42 for predicting no change", "least_change_taken_as_resolved": "0.95 eV"}}}, "known_limit": "Our DFT code often warns that a k-mesh, which is shifted off Γ, lacks the crystal's symmetry. For 107 bulk crystals with that warning, the HSE06 gaps were within 0.1 eV of VASP's. Its effect on the slabs is untested.", "warnings": ["Nothing tests how far the two crystals would react in time, or whether this interface could be grown. Other faces, endings or oxygen contents can give very different values."], "caution": "Some of these results are doubtful; see the notes after them.", "substrate": {"formula": "PdF4", "space_group": "Fdd2", "lattice_lengths_A": [9.1, 9.437, 5.586], "face": "(110)", "cells_in_the_ending": 1, "outer_planes_before_relaxing": "F, F at 0.6 Å, Pd₂F₂ at 1.8 Å, F₂ at 2.1 Å (the cut goes through a plane of F₂, and leaves it partly filled, with F)", "on_the_relaxed_bare_face": "each element's outermost atom lies at a depth of 0.0 Å for F and 1.8 Å for Pd", "hse06_gap_eV": 2.96, "r2scan_rvv10_gap_without_spin_orbit_coupling_eV": 1.27, "spin_orbit_coupling_included": true, "bare_ionisation_energy_eV": 10.72, "bare_electron_affinity_eV": 7.76}, "film": {"formula": "BAs", "space_group": "F-43m", "lattice_lengths_A": [4.78, 4.78, 4.78], "face": "(111)B", "cells_in_the_ending": 4, "outer_planes_before_relaxing": "B, As₄ at 2.1 Å, B₄ at 2.8 Å", "on_the_relaxed_bare_face": "each element's outermost atom lies at a depth of 0.0 Å for B and 0.5 Å for As", "note": "The lattice lengths are the unstrained crystal's, and the bare levels the strained film's.", "hse06_gap_eV": 1.75, "r2scan_rvv10_gap_without_spin_orbit_coupling_eV": 1.34, "spin_orbit_coupling_included": true, "bare_ionisation_energy_eV": 5.01, "bare_electron_affinity_eV": 3.26}, "fit": "8 cells of BAs(111)B on 2 of PdF₄(110), with [10-1] along [1-10], in 73.2 Å² and 268 atoms; the film is strained by −3.0% and −4.6% in the plane and +0.9% along its normal", "values": {"valence_offset_eV": 1.77, "conduction_offset_eV": 0.57, "work_of_separation_J_per_m2": 4.61, "shortest_distance_across_A": 1.29, "interface_dipole_eV": -3.93, "alignment": "staggered (type II), with the lower conduction edge in PdF₄ and the higher valence edge in BAs"}, "standard_errors": {"valence_offset_eV": 0.06, "conduction_offset_eV": 0.06, "interface_dipole_eV": 0.06}, "definitions": {"valence_offset_eV": "The film's valence edge less the substrate's.", "conduction_offset_eV": "The film's conduction edge less the substrate's.", "work_of_separation_J_per_m2": "The energy to part the interface into two relaxed slabs, with the film still strained.", "shortest_distance_across_A": "The shortest distance between an atom of the substrate and one of the film.", "interface_dipole_eV": "How far joining raises the film's levels against the substrate's, from where a common vacuum level puts them.", "standard_errors": "Rough allowances for tied endings, a field in a slab, charge in r²SCAN's bands or a semimetal's gap on the k-mesh. They aren't statistical, and leave out the method's own error."}, "search": ["the learned potential PET-MAD, with D3's dispersion, relaxed 32 placings of 2 pairs of endings, and has a work of separation of 4.89 J/m² for this one", "PdF₄ ends, before relaxing and in one cell of its face, in F, F at 0.6 Å, Pd₂F₂ at 1.8 Å, F₂ at 2.1 Å (the cut goes through a plane of F₂, and leaves it partly filled, with F)", "BAs(111)B is made neutral by a partly filled outer plane, and ends, before relaxing and in 4 cells of its face, in B, As₄ at 2.1 Å, B₄ at 2.8 Å"], "other_endings": [], "bonding": "shortest distance across 1.29 Å (B–F, the film's atom first); contacts within 1.17 times their covalent radii and 0.7 Å of both atoms' shortest: B–F 6.8 per nm² at 1.29–1.40 Å, As–F 5.5 per nm² at 1.73–1.80 Å", "structure": {"cell_A": [[0.0, 6.555, 0.0], [-11.172, 0.0, 0.0], [0.0, 0.0, 60.48]], "symbols": "F F F F Pd Pd F F F F F F F F Pd Pd F F F F F F F F Pd Pd F F F F F F F F Pd Pd F F F F F F F F Pd Pd F F F F F F F F Pd Pd F F F F F F F F Pd Pd F F F F F F F F Pd Pd F F F F F F F F Pd Pd F F F F F F F F Pd Pd F F F F F F F F Pd Pd F F F F F F F F Pd Pd F F F F F F F F Pd Pd F F F F F F F F Pd Pd F F F F B B B As As As As B B B B As As As As B B B B As As As As B B B B As As As As B B B B As As As As B B B B As As As As B B B B As As As As B B B B As As As As B B B B As As As As B B B B As As As As B B B B As As As As B B B B As As As As B B B B As As As As B B B B As As As As B B B B As As As As B B B B As As As As B", "substrate_atoms": 140, "positions_from_the_learned_potential_A": [[-5.61, 5.59, 7.61], [-5.38, 2.62, 8.03], [-1.4, 0.56, 9.25], [-4.2, 0.6, 9.3], [-0.11, 5.81, 9.44], [-4.28, 2.52, 9.49], [-4.21, 4.46, 9.64], [-1.38, 4.48, 9.59], [-5.56, 2.36, 10.81], [-2.84, 2.42, 10.87], [-5.63, 6.06, 11.42], [-2.76, 6.07, 11.47], [-4.16, 3.99, 12.6], [-1.4, 4.02, 12.61], [-2.89, 2.67, 12.8], [-1.49, 5.95, 12.79], [-1.4, 1.32, 12.96], [-4.16, 1.35, 12.99], [-2.75, 5.82, 14.14], [-5.58, 5.83, 14.15], [-2.79, 2.93, 14.72], [-5.54, 2.94, 14.73], [-1.35, 0.86, 15.89], [-4.19, 0.87, 15.9], [-0.08, 6.08, 16.07], [-4.27, 2.8, 16.07], [-4.19, 4.73, 16.25], [-1.35, 4.74, 16.26], [-5.54, 2.66, 17.42], [-2.79, 2.67, 17.42], [-5.58, 6.32, 18.0], [-2.75, 6.33, 18.01], [-4.14, 4.26, 19.16], [-1.39, 4.26, 19.17], [-2.88, 2.92, 19.35], [-1.48, 6.2, 19.35], [-1.39, 1.57, 19.52], [-4.14, 1.58, 19.53], [-2.75, 6.06, 20.69], [-5.58, 6.07, 20.7], [-2.79, 3.17, 21.27], [-5.54, 3.18, 21.28], [-1.35, 1.1, 22.44], [-4.19, 1.11, 22.45], [-0.08, 6.32, 22.62], [-4.27, 3.04, 22.62], [-4.19, 4.97, 22.8], [-1.35, 4.98, 22.81], [-5.54, 2.9, 23.97], [-2.79, 2.91, 23.97], [-5.58, 0.01, 24.55], [-2.75, 0.02, 24.56], [-4.13, 4.43, 25.8], [-1.38, 4.44, 25.66], [-2.84, 3.1, 25.9], [-1.47, 6.37, 25.88], [-1.37, 1.75, 26.13], [-4.13, 1.81, 26.16], [-2.76, 6.25, 27.26], [-5.59, 6.51, 27.28], [-2.68, 3.28, 27.84], [-5.31, 3.58, 28.38], [-2.25, 2.17, 30.41], [-4.48, 1.84, 30.37], [-0.73, 0.15, 29.18], [-3.79, 4.58, 28.83], [-5.01, 5.72, 29.88], [-2.23, 5.53, 29.71], [-6.01, 3.75, 31.58], [-6.28, 0.65, 31.58], [-0.03, 5.59, 7.61], [-10.97, 2.62, 8.03], [-6.99, 0.56, 9.25], [-9.78, 0.6, 9.3], [-5.7, 5.81, 9.44], [-9.86, 2.52, 9.49], [-9.79, 4.46, 9.64], [-6.97, 4.48, 9.59], [-11.15, 2.36, 10.81], [-8.42, 2.42, 10.87], [-0.05, 6.06, 11.42], [-8.34, 6.07, 11.47], [-9.75, 3.99, 12.6], [-6.99, 4.02, 12.61], [-8.48, 2.67, 12.8], [-7.07, 5.95, 12.79], [-6.99, 1.32, 12.96], [-9.74, 1.35, 12.99], [-8.33, 5.82, 14.14], [-11.17, 5.83, 14.15], [-8.38, 2.93, 14.72], [-11.13, 2.94, 14.73], [-6.94, 0.86, 15.89], [-9.77, 0.87, 15.9], [-5.67, 6.08, 16.07], [-9.86, 2.8, 16.07], [-9.77, 4.73, 16.25], [-6.94, 4.74, 16.26], [-11.13, 2.66, 17.42], [-8.38, 2.67, 17.42], [-11.17, 6.32, 18.0], [-8.33, 6.33, 18.01], [-9.73, 4.26, 19.16], [-6.98, 4.26, 19.17], [-8.46, 2.92, 19.35], [-7.07, 6.2, 19.35], [-6.98, 1.57, 19.52], [-9.73, 1.58, 19.53], [-8.33, 6.06, 20.69], [-11.17, 6.07, 20.7], [-8.38, 3.17, 21.27], [-11.13, 3.18, 21.28], [-6.94, 1.1, 22.44], [-9.77, 1.11, 22.45], [-5.67, 6.32, 22.62], [-9.86, 3.04, 22.62], [-9.77, 4.97, 22.8], [-6.94, 4.98, 22.81], [-11.13, 2.9, 23.97], [-8.38, 2.91, 23.97], [-11.17, 0.01, 24.55], [-8.33, 0.02, 24.56], [-9.72, 4.52, 25.87], [-6.94, 4.55, 25.74], [-8.42, 3.2, 25.95], [-7.02, 6.49, 25.86], [-6.93, 1.87, 26.07], [-9.68, 1.87, 26.22], [-8.14, 6.32, 27.53], [-0.19, 6.08, 27.35], [-8.31, 3.42, 27.85], [-0.34, 3.68, 28.75], [-8.83, 0.52, 30.61], [-10.38, 1.28, 28.81], [-6.64, 5.92, 28.79], [-9.99, 3.05, 29.6], [-9.96, 5.11, 30.33], [-7.71, 5.11, 30.41], [-0.63, 3.9, 31.56], [-0.52, 0.57, 31.5], [-4.33, 0.7, 52.87], [-1.64, 2.29, 52.86], [-4.33, 3.88, 52.87], [-2.4, 4.07, 52.68], [-5.46, 2.29, 52.67], [-2.4, 0.5, 52.67], [-5.29, 5.57, 52.63], [-5.3, 2.28, 50.54], [-2.49, 3.93, 50.54], [-5.29, 5.56, 50.49], [-2.49, 0.64, 50.54], [-3.41, 5.56, 49.8], [-0.63, 0.65, 49.8], [-3.42, 2.29, 49.83], [-0.63, 3.93, 49.8], [-0.62, 0.64, 47.76], [-3.41, 5.56, 47.76], [-0.62, 3.92, 47.76], [-3.41, 2.28, 47.76], [-4.34, 0.64, 47.03], [-1.54, 2.28, 47.03], [-4.34, 3.92, 47.03], [-1.54, 5.56, 47.03], [-1.55, 2.28, 44.97], [-4.34, 0.64, 44.97], [-1.55, 5.56, 44.97], [-4.34, 3.92, 44.97], [-5.27, 2.28, 44.25], [-2.47, 3.92, 44.25], [-5.27, 5.56, 44.25], [-2.47, 0.64, 44.25], [-2.48, 3.92, 42.19], [-5.27, 2.28, 42.19], [-2.48, 0.64, 42.19], [-5.27, 5.56, 42.19], [-0.61, 0.64, 41.46], [-3.4, 5.56, 41.46], [-0.61, 3.92, 41.46], [-3.4, 2.28, 41.46], [-3.41, 5.56, 39.4], [-6.2, 3.92, 39.4], [-3.41, 2.28, 39.4], [-6.2, 0.64, 39.4], [-1.54, 2.28, 38.68], [-4.34, 0.64, 38.68], [-1.54, 5.56, 38.68], [-4.34, 3.92, 38.68], [-4.32, 0.63, 36.63], [-1.54, 2.28, 36.61], [-4.33, 3.92, 36.63], [-1.54, 5.55, 36.61], [-2.47, 3.92, 35.89], [-5.24, 2.27, 35.94], [-2.46, 0.64, 35.88], [-5.25, 5.56, 35.91], [-5.22, 2.26, 33.88], [-2.52, 3.96, 33.81], [-5.18, 5.56, 33.84], [-2.51, 0.6, 33.81], [-3.39, 5.56, 32.9], [-6.17, 3.9, 33.3], [-3.39, 2.28, 33.08], [-6.21, 0.64, 33.31], [-3.4, 2.11, 31.02], [-9.91, 3.98, 52.87], [-7.23, 5.56, 52.86], [-9.92, 0.6, 52.87], [-7.99, 0.79, 52.68], [-11.05, 5.57, 52.67], [-7.99, 3.78, 52.67], [-10.87, 2.29, 52.63], [-10.89, 5.56, 50.54], [-8.08, 0.66, 50.54], [-10.87, 2.29, 50.49], [-8.08, 3.92, 50.54], [-9.0, 2.29, 49.8], [-6.21, 3.92, 49.8], [-9.01, 5.56, 49.83], [-6.22, 0.65, 49.8], [-6.2, 3.92, 47.76], [-9.0, 2.28, 47.76], [-6.2, 0.64, 47.76], [-9.0, 5.56, 47.76], [-9.92, 3.92, 47.03], [-7.13, 5.56, 47.03], [-9.92, 0.64, 47.03], [-7.13, 2.28, 47.03], [-7.14, 5.56, 44.97], [-9.93, 3.92, 44.97], [-7.14, 2.28, 44.97], [-9.93, 0.64, 44.97], [-10.85, 5.56, 44.25], [-8.06, 0.64, 44.25], [-10.85, 2.28, 44.25], [-8.06, 3.92, 44.25], [-8.07, 0.64, 42.19], [-10.86, 5.56, 42.19], [-8.07, 3.92, 42.19], [-10.86, 2.28, 42.19], [-6.2, 3.92, 41.46], [-8.99, 2.28, 41.46], [-6.2, 0.64, 41.46], [-8.99, 5.56, 41.46], [-9.0, 2.28, 39.4], [-0.62, 0.64, 39.4], [-9.0, 5.56, 39.4], [-0.62, 3.92, 39.4], [-7.13, 5.56, 38.68], [-9.92, 3.92, 38.68], [-7.13, 2.28, 38.68], [-9.92, 0.64, 38.68], [-9.91, 3.92, 36.63], [-7.13, 5.57, 36.62], [-9.92, 0.64, 36.63], [-7.13, 2.29, 36.62], [-8.06, 0.66, 35.89], [-10.83, 5.56, 35.91], [-8.05, 3.93, 35.88], [-10.83, 2.28, 35.91], [-10.79, 5.56, 33.83], [-8.12, 0.69, 33.83], [-10.77, 2.29, 33.84], [-8.09, 3.91, 33.81], [-8.97, 2.32, 32.92], [-0.59, 0.64, 33.29], [-8.94, 5.57, 33.04], [-0.61, 3.92, 33.3], [-8.86, 5.76, 30.89]], "relaxed_positions_A": [[-5.61, 5.59, 7.61], [-5.38, 2.62, 8.03], [-1.4, 0.56, 9.25], [-4.2, 0.6, 9.3], [-0.11, 5.81, 9.44], [-4.28, 2.52, 9.49], [-4.21, 4.46, 9.64], [-1.38, 4.48, 9.59], [-5.56, 2.36, 10.81], [-2.84, 2.42, 10.87], [-5.63, 6.06, 11.42], [-2.76, 6.07, 11.47], [-4.16, 3.99, 12.6], [-1.4, 4.02, 12.61], [-2.89, 2.67, 12.8], [-1.49, 5.95, 12.79], [-1.4, 1.32, 12.96], [-4.16, 1.35, 12.99], [-2.75, 5.82, 14.14], [-5.58, 5.83, 14.15], [-2.79, 2.93, 14.72], [-5.54, 2.94, 14.73], [-1.35, 0.86, 15.89], [-4.19, 0.87, 15.9], [-0.08, 6.08, 16.07], [-4.27, 2.8, 16.07], [-4.19, 4.73, 16.25], [-1.35, 4.74, 16.26], [-5.54, 2.66, 17.42], [-2.79, 2.67, 17.42], [-5.58, 6.32, 18.0], [-2.75, 6.33, 18.01], [-4.14, 4.26, 19.16], [-1.39, 4.26, 19.17], [-2.88, 2.92, 19.35], [-1.48, 6.2, 19.35], [-1.39, 1.57, 19.52], [-4.14, 1.58, 19.53], [-2.75, 6.06, 20.69], [-5.58, 6.07, 20.7], [-2.79, 3.17, 21.27], [-5.54, 3.18, 21.28], [-1.35, 1.1, 22.44], [-4.19, 1.11, 22.45], [-0.08, 6.32, 22.62], [-4.27, 3.04, 22.62], [-4.19, 4.97, 22.8], [-1.35, 4.98, 22.81], [-5.54, 2.9, 23.97], [-2.79, 2.91, 23.97], [-5.58, 0.01, 24.55], [-2.75, 0.02, 24.56], [-4.1, 4.44, 25.8], [-1.37, 4.44, 25.67], [-2.82, 3.1, 25.91], [-1.48, 6.37, 25.89], [-1.37, 1.74, 26.14], [-4.11, 1.8, 26.16], [-2.74, 6.18, 27.28], [-5.58, 6.49, 27.27], [-2.66, 3.29, 27.83], [-5.3, 3.66, 28.31], [-2.23, 2.17, 30.39], [-4.48, 1.89, 30.31], [-0.68, 0.13, 29.21], [-3.76, 4.6, 28.83], [-5.0, 5.73, 29.88], [-2.18, 5.52, 29.72], [-5.96, 3.74, 31.58], [-6.27, 0.66, 31.58], [-0.03, 5.59, 7.61], [-10.97, 2.62, 8.03], [-6.99, 0.56, 9.25], [-9.78, 0.6, 9.3], [-5.7, 5.81, 9.44], [-9.86, 2.52, 9.49], [-9.79, 4.46, 9.64], [-6.97, 4.48, 9.59], [-11.15, 2.36, 10.81], [-8.42, 2.42, 10.87], [-0.05, 6.06, 11.42], [-8.34, 6.07, 11.47], [-9.75, 3.99, 12.6], [-6.99, 4.02, 12.61], [-8.48, 2.67, 12.8], [-7.07, 5.95, 12.79], [-6.99, 1.32, 12.96], [-9.74, 1.35, 12.99], [-8.33, 5.82, 14.14], [-11.17, 5.83, 14.15], [-8.38, 2.93, 14.72], [-11.13, 2.94, 14.73], [-6.94, 0.86, 15.89], [-9.77, 0.87, 15.9], [-5.67, 6.08, 16.07], [-9.86, 2.8, 16.07], [-9.77, 4.73, 16.25], [-6.94, 4.74, 16.26], [-11.13, 2.66, 17.42], [-8.38, 2.67, 17.42], [-11.17, 6.32, 18.0], [-8.33, 6.33, 18.01], [-9.73, 4.26, 19.16], [-6.98, 4.26, 19.17], [-8.46, 2.92, 19.35], [-7.07, 6.2, 19.35], [-6.98, 1.57, 19.52], [-9.73, 1.58, 19.53], [-8.33, 6.06, 20.69], [-11.17, 6.07, 20.7], [-8.38, 3.17, 21.27], [-11.13, 3.18, 21.28], [-6.94, 1.1, 22.44], [-9.77, 1.11, 22.45], [-5.67, 6.32, 22.62], [-9.86, 3.04, 22.62], [-9.77, 4.97, 22.8], [-6.94, 4.98, 22.81], [-11.13, 2.9, 23.97], [-8.38, 2.91, 23.97], [-11.17, 0.01, 24.55], [-8.33, 0.02, 24.56], [-9.71, 4.53, 25.84], [-6.94, 4.54, 25.74], [-8.43, 3.2, 25.94], [-7.03, 6.49, 25.87], [-6.94, 1.87, 26.08], [-9.67, 1.85, 26.19], [-8.15, 6.31, 27.52], [-0.19, 6.12, 27.35], [-8.35, 3.43, 27.83], [-0.22, 3.69, 28.67], [-8.8, 0.47, 30.59], [-10.33, 1.29, 28.86], [-6.64, 5.9, 28.79], [-10.04, 3.01, 29.74], [-9.95, 5.05, 30.37], [-7.69, 5.06, 30.42], [-0.71, 3.94, 31.56], [-0.49, 0.57, 31.48], [-4.33, 0.71, 52.87], [-1.64, 2.29, 52.86], [-4.33, 3.88, 52.87], [-2.4, 4.07, 52.67], [-5.46, 2.29, 52.66], [-2.4, 0.5, 52.67], [-5.29, 5.57, 52.63], [-5.3, 2.29, 50.53], [-2.49, 3.93, 50.54], [-5.29, 5.57, 50.48], [-2.49, 0.64, 50.53], [-3.41, 5.56, 49.8], [-0.63, 0.65, 49.8], [-3.42, 2.29, 49.83], [-0.63, 3.93, 49.8], [-0.62, 0.64, 47.75], [-3.41, 5.56, 47.75], [-0.62, 3.92, 47.75], [-3.41, 2.28, 47.75], [-4.33, 0.64, 47.03], [-1.54, 2.28, 47.03], [-4.33, 3.92, 47.03], [-1.54, 5.56, 47.03], [-1.55, 2.28, 44.97], [-4.34, 0.64, 44.97], [-1.55, 5.56, 44.97], [-4.34, 3.92, 44.97], [-5.27, 2.28, 44.24], [-2.47, 3.92, 44.24], [-5.27, 5.56, 44.24], [-2.47, 0.64, 44.24], [-2.48, 3.92, 42.18], [-5.27, 2.28, 42.18], [-2.48, 0.64, 42.18], [-5.27, 5.56, 42.18], [-0.61, 0.64, 41.46], [-3.4, 5.56, 41.46], [-0.61, 3.92, 41.46], [-3.4, 2.28, 41.46], [-3.41, 5.56, 39.4], [-6.2, 3.92, 39.4], [-3.41, 2.28, 39.4], [-6.2, 0.64, 39.4], [-1.54, 2.28, 38.67], [-4.33, 0.64, 38.67], [-1.54, 5.56, 38.67], [-4.33, 3.92, 38.67], [-4.32, 0.63, 36.62], [-1.55, 2.28, 36.61], [-4.33, 3.92, 36.63], [-1.54, 5.56, 36.6], [-2.48, 3.92, 35.88], [-5.24, 2.27, 35.93], [-2.46, 0.64, 35.87], [-5.25, 5.56, 35.9], [-5.23, 2.27, 33.87], [-2.54, 3.97, 33.81], [-5.18, 5.56, 33.83], [-2.52, 0.6, 33.78], [-3.4, 5.57, 32.84], [-6.17, 3.91, 33.29], [-3.39, 2.28, 33.06], [-6.22, 0.64, 33.31], [-3.4, 2.13, 30.97], [-9.91, 3.98, 52.87], [-7.22, 5.56, 52.86], [-9.92, 0.6, 52.87], [-7.99, 0.8, 52.67], [-11.04, 5.57, 52.66], [-7.99, 3.78, 52.67], [-10.87, 2.29, 52.63], [-10.89, 5.56, 50.53], [-8.08, 0.66, 50.54], [-10.87, 2.29, 50.48], [-8.08, 3.92, 50.53], [-9.0, 2.29, 49.8], [-6.21, 3.93, 49.8], [-9.01, 5.57, 49.83], [-6.21, 0.65, 49.8], [-6.2, 3.92, 47.75], [-9.0, 2.28, 47.75], [-6.2, 0.64, 47.75], [-9.0, 5.56, 47.75], [-9.92, 3.92, 47.03], [-7.13, 5.56, 47.03], [-9.92, 0.64, 47.03], [-7.13, 2.28, 47.03], [-7.13, 5.56, 44.97], [-9.93, 3.92, 44.97], [-7.13, 2.28, 44.97], [-9.93, 0.64, 44.97], [-10.85, 5.56, 44.24], [-8.06, 0.64, 44.24], [-10.85, 2.28, 44.24], [-8.06, 3.92, 44.24], [-8.07, 0.64, 42.18], [-10.86, 5.56, 42.18], [-8.07, 3.92, 42.18], [-10.86, 2.28, 42.18], [-6.2, 3.92, 41.46], [-8.99, 2.28, 41.46], [-6.2, 0.64, 41.46], [-8.99, 5.56, 41.46], [-9.0, 2.28, 39.4], [-0.62, 0.64, 39.4], [-9.0, 5.56, 39.4], [-0.62, 3.92, 39.4], [-7.13, 5.56, 38.67], [-9.92, 3.92, 38.67], [-7.13, 2.28, 38.67], [-9.92, 0.64, 38.67], [-9.91, 3.92, 36.61], [-7.13, 5.57, 36.61], [-9.92, 0.65, 36.62], [-7.13, 2.29, 36.61], [-8.07, 0.66, 35.88], [-10.83, 5.56, 35.91], [-8.04, 3.92, 35.87], [-10.84, 2.28, 35.89], [-10.8, 5.56, 33.83], [-8.13, 0.71, 33.81], [-10.78, 2.3, 33.8], [-8.09, 3.9, 33.79], [-8.98, 2.33, 32.84], [-0.6, 0.65, 33.27], [-8.94, 5.58, 33.05], [-0.63, 3.93, 33.29], [-8.84, 5.72, 30.89]], "largest_force_eV_per_A": 0.068}, "notes_on_the_results": {"warnings": ["The slab of PdF₄ carries a field, by which its levels are put 0.26 eV lower at the interface than in its middle. The values are less sure for that.", "Alone, the slab of PdF₄ has states deep in its gap, as a face that isn't fully reconstructed does. Its bare levels, the dipole and the work may therefore be far from a real surface's, and so may the line-up where the crystals hardly bond.", "The slab of BAs carries a field, by which its levels are put 0.31 eV higher at the interface than in its middle. The values are less sure for that.", "In the slab of BAs, the elements' potentials have shifted from the bulk's by amounts that differ by 0.26 eV, and their mean places its edges.", "Alone, the slab of BAs has states deep in its gap, as a face that isn't fully reconstructed does. Its bare levels, the dipole and the work may therefore be far from a real surface's, and so may the line-up where the crystals hardly bond.", "The joined cell has rearranged, moving an atom of F in PdF₄ by 2.6 Å, and another search could end elsewhere.", "The crystals have begun to react or mix, and the values include that. These atoms have lost at least half of their shortest bonds to their own crystal, and are bonded to the other: 4 F of PdF₄ (from Pd to B) and 3 F of PdF₄ (from Pd to As).", "The calculated cell of PdF₄ differs in shape from its measured one by over 5%, so the fit and the strains may not be the real crystal's.", "Alone, the slab of BAs has rearranged, moving an atom of B by 2.3 Å. Its bare levels are that slab's, and the work is measured against it."]}, "run_times": ["structure search with the learned potential PET-MAD and D3 (268 atoms): 1,022 s on 16 vCPUs (AMD EPYC).", "r²SCAN+rVV10 potentials and edges of a bulk crystal in our DFT code, 2 runs (2 to 10 atoms): 4 to 9 s each on 16 vCPUs (AMD EPYC).", "HSE06 band edges of a bulk crystal in our DFT code, 2 runs (2 to 10 atoms): 8 to 19 s each on 16 vCPUs (Intel Xeon).", "r²SCAN+rVV10 relaxation of a slab in our DFT code, 3 runs (128 to 268 atoms): 154 to 2,513 s each on 16 vCPUs (AMD EPYC, Intel Xeon).", "r²SCAN+rVV10 single point of a slab in our DFT code, 3 runs (128 to 268 atoms): 145 to 607 s each on 16 vCPUs (AMD EPYC)."]}